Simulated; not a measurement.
{"formula": "Hf2TiNiRh2Al3", "space_group": "Amm2", "property": "electric field gradients and quadrupole couplings", "method": {"name": "r²SCAN", "program": "our DFT code", "known_error": "In our tests on 74 crystals, 83 quadrupole couplings of various elements lay typically 10% from the measured ones, and within 25% four times in five, though small ones can be far off."}, "notes": ["The gradients are for atoms at rest. Vzz is the tensor's principal value of largest size. A coupling is the size of eQVzz/h, for the isotope's tabulated quadrupole moment Q (Stone, IAEA, INDC(NDS)-0833, 2021). A site's number counts its element's sites in the structure's order.", "Spin–orbit coupling is left out, which can move the gradients at and beside Hf. In our tests it moved some heavy elements' by next to nothing, and Bi's in Bi₂Se₃ by over half.", "The gradient at Ni is less sure than the known error says. In our repeats of gradients over 0.3 × 10²¹ V/m² that passed our other checks, our DFT code's and VASP's sizes differed by over a quarter at 17 of 48 sites of Ni and 12 of 44 of Ir, against 4% of all others."], "caution": "Some of these results are doubtful; see the notes after them.", "values": {"sites": {"Hf": {"Vzz_1e21_V_per_m2": 11.8, "asymmetry": 0.33, "isotope": "177Hf", "quadrupole_coupling_size_MHz": 963, "highest_NQR_line_MHz": 204}, "Ti": {"Vzz_1e21_V_per_m2": 2.39, "asymmetry": 0.13, "isotope": "49Ti", "quadrupole_coupling_size_MHz": 14.3, "highest_NQR_line_MHz": 3.05}, "Ni": {"Vzz_1e21_V_per_m2": 3.98, "asymmetry": 0.06, "isotope": "61Ni", "quadrupole_coupling_size_MHz": 15.6, "highest_NQR_line_MHz": 7.8}, "Rh": {"Vzz_1e21_V_per_m2": 16.5, "asymmetry": 0.14}, "Al1": {"Vzz_1e21_V_per_m2": 1.53, "asymmetry": 0.5, "Vzz_axis": "along a", "isotope": "27Al", "quadrupole_coupling_size_MHz": 5.43, "highest_NQR_line_MHz": 1.56}, "Al2": {"Vzz_1e21_V_per_m2": 1.06, "asymmetry": 0.78, "Vzz_axis": "along a", "isotope": "27Al", "quadrupole_coupling_size_MHz": 3.77, "highest_NQR_line_MHz": 1.03}}}, "structure": {"cell": {"a": 3.197, "b": 12.367, "c": 7.189}, "sites": [["Hf", "4d", 0, 0.1992, 0], ["Ti", "2a", 0, 0, 0.4065], ["Ni", "2a", 0, 0, 0.8054], ["Rh", "4e", 0.5, 0.1628, 0.3048], ["Al", "2b", 0.5, 0, 0.0631], ["Al", "4e", 0.5, 0.1237, 0.6706]], "relaxed_in": "r²SCAN", "starting_structure": "a calculated one from the Open Quantum Materials Database"}, "ground_state": {"method": "r²SCAN", "program": "our DFT code", "energy_above_hull_meV_per_atom": 31, "magnetic_order": "none"}, "notes_on_the_results": {"notes": ["By Löwdin's projections, Al1's p orbital along the axis of Vzz holds 0.77 electrons, and the two across it 0.88 each on average; Al2's p orbital along the axis of Vzz holds 0.79 electrons, and the two across it 0.87 each on average. These counts move charge from anions to cations, so they compare only between sites with like neighbours, and to about 0.03 electron. In our tests an imbalance of under 0.2 electron followed the gradient poorly.", "At Hf, Ti, Ni and Rh, a coarser mesh of k-points may change the gradient by up to a quarter, or by 0.04 × 10²¹ V/m² where it is small."]}, "run_times": {"this_property": ["Our DFT code, r²SCAN single point with electric field gradients, 2 runs (9 atoms): 22 s (1,344 k-points) and 56 s (2,880 k-points) on 16 vCPUs (AMD EPYC).", "Our DFT code, r²SCAN single point (9 atoms, 600 k-points): 55 s on 4 vCPUs (AMD EPYC).", "Together these used 24 vCPU-minutes."]}}